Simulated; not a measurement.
{"formula": "Li2AuSn2", "space_group": "I4_1/amd", "property": "Mössbauer parameters", "of": {"nucleus": "119Sn"}, "method": {"name": "r²SCAN", "program": "dft", "known_error": "In our tests its isomer shifts missed 27 measured ones by 0.12 mm/s on average, and its splittings were typically a quarter off, and too large for tin(II)."}, "notes": ["The parameters are for atoms at rest. Velocities are for the γ ray of 23.87 keV. The splitting has the sign of eQVzz, for the excited level's tabulated quadrupole moment Q of −132 mb (Stone, IAEA, INDC(NDS)-0833, 2021).", "The isomer shift is against CaSnO₃ or SnO₂, from the density at the nucleus by a straight line that is fitted to the measured shifts of 27 sites. How well it ranks similar crystals hasn't been tested.", "Spin–orbit coupling is left out, which can move the gradients at and beside Au and Sn. In our tests it moved some heavy elements' by next to nothing, and Bi's in Bi₂Se₃ by over half."], "values": {"sites": {"Sn": {"isomer_shift_mm_per_s": 2.0, "quadrupole_splitting_mm_per_s": -0.78, "Vzz_1e21_V_per_m2": 8.66, "asymmetry": 0.72, "Vzz_axis": "at right angles to c"}}}, "structure": {"origin_choice": 2, "cell": {"a": 4.582, "c": 19.755}, "sites": [["Li", "8e", 0, 0.25, 0.0511], ["Au", "4a", 0, 0.75, 0.125], ["Sn", "8e", 0, 0.25, 0.202]], "relaxed_in": "r²SCAN", "starting_structure": "a calculated one from the Materials Project"}, "ground_state": {"method": "r²SCAN", "program": "dft", "energy_above_hull_meV_per_atom": 0, "magnetic_order": "none"}, "notes_on_the_results": {"notes": ["By Löwdin's projections, Sn's valence shell holds 1.53 s and 3.13 p electrons, of which the p orbital along the axis of Vzz holds 0.89 electrons, and the two across it 1.12 each on average. These counts move charge from anions to cations, so they compare only between sites with like neighbours, and to about 0.03 electron. In our tests such counts followed large changes of a gradient, but not always those of about 10%. In a few test crystals an s electron was worth about +3.6 mm/s of shift, and a p electron −0.4."]}, "run_times": {"this_property": ["r²SCAN single point with electric field gradients, 2 runs (10 atoms): 8 s (1,125 k-points) and 12 s (1,944 k-points) on 16 vCPUs (AMD EPYC).", "r²SCAN single point (10 atoms, 512 k-points): 22 s on 4 vCPUs (AMD EPYC).", "Together these used 6.8 vCPU-minutes."]}}